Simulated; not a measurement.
{"material": "amorphous SiO₂/largely crystalline HfO₂ with an oxide layer of 50% Po and 50% Th", "family": "dipole layers between amorphous silica and largely crystalline hafnia", "design": {"dopant": "Th", "codopant": "Po", "share": 50}, "added_cations_1e14_per_cm2": {"Po": 3.63, "Th": 3.63}, "method": "Learned potentials made this structure. NEP89 quenched the two films, and PET-MAD relaxed them, and then, with every mass set to 25 u, melted the middle of the stack at 5000 K, held it at 3200 K for 4.5 ps, cooled it to 1400 K in 9 ps and then to 100 K, and relaxed it. r²SCAN at 500 eV (PAW, Γ point, dipole correction) then relaxed it for up to 12 steps, towards 0.12 eV/Å. Atoms tagged 0 stayed where the potentials put them, and those tagged 2 moved as one body. The undoped stacks' and crystalline oxides' values were calculated beforehand in the DFT code, with the same PAW files. A threshold shift is the vacuum step of a blank, which is the same stack with a layer of HfO₂, less this stack's.", "check_against_measurements": "This method missed its check: for six elements, differences between mean shifts were 0.32 V off, where 0.25 was allowed and predicting no change gives 0.44. That supports a large change's direction, and not its size. The other quantities are unchecked. No measured shift was compared for Po. No measured shift was compared for Th.", "limits": "There is no silicon channel, gate metal or fixed charge, and the layer was put at the interface by hand. The potentials have no explicit long-range electrostatics. PET-MAD's energies favour large dipoles more than r²SCAN's do, so it probably exaggerates differences between layers. The slab's free faces can set its gap. The melt's height is fixed by an assumed volume for each oxide, which the added thickness mostly repeats.", "note": "This is one small glass. Its step scatters from glass to glass by 0.6 to 1.2 V, depending on the layer, so only the mean of many is a prediction. A state's shares are as the DFT code divides it among the atoms, and another division would give other shares.", "zero_of_the_shifts": "The blank only adds HfO₂ to HfO₂, which should shift nothing, yet its vacuum step lies 0.26 ± 0.05 V from that of the stack with no layer, for an unknown cause. So the zero of these shifts is unsure by about that much, and those from the blank were mostly more negative than the measured ones.", "threshold_shift_of_all_cells_V": {"mean": -0.834, "standard_error": 0.07, "cells": 127, "mean_from_the_stack_with_no_layer": -0.569}, "r2SCAN": {"vacuum_step_hafnia_less_silica_eV": -0.59, "slab_gap_eV": 3.678, "highest_filled_state_shares": {"O": 0.96, "Si": 0.0, "Hf": 0.04, "Th": 0.0, "Po": 0.0}, "lowest_empty_state_shares": {"O": 0.47, "Si": 0.01, "Hf": 0.07, "Th": 0.03, "Po": 0.43}, "threshold_shift_V": -0.954, "largest_force_left_eV_per_angstrom": 0.192, "dopants": {"Po": {"effective_coordination_number": 4.07, "oxygen_bond_angstrom": 2.096, "share_of_its_oxygens_on_Si": 0.2, "share_of_its_oxygens_on_Hf": 0.53}, "Th": {"effective_coordination_number": 5.32, "oxygen_bond_angstrom": 2.336, "share_of_its_oxygens_on_Si": 0.09, "share_of_its_oxygens_on_Hf": 0.73}}, "Si_O_Si_bridges": 46, "oxygens_on_one_Si": 5, "O_O_bonds": 0}, "structure_from_the_learned_potentials": {"cell_angstrom": [10.5, 10.5, 30.0], "elements": "O Si Si Si O O O Si O O O O O O O Si O O Si Si O O Si O O Si O O Si O Si O Si O Si O O O Si O O O O O Si Si O O O Si O O O O Si O O Si O O O O O Si O Si O Si Si Si O O O O O Hf O Hf O O Hf Hf Hf Hf Hf O O O Hf O O O O Hf O Hf O O O O O O O O O O O O O Hf O Hf Hf O Hf Hf O O O O Hf Hf O O O Hf O O Hf O Hf Hf Hf O O O Hf O O O O Hf O O O Th O O O O O O Po O O O O Th O Po Th O Th Po Po O O O", "tags": "111010100110101011000100100011101000011111101111011010101000010100111010111121111111212121222221221212221222122122211111211122211122221122122121111111111111111111111111", "positions_angstrom": [[2.407, 9.518, 12.037], [6.276, 9.504, 10.565], [3.207, 8.651, 10.946], [6.634, 8.382, 7.662], [8.357, 1.869, 12.361], [3.826, 2.789, 8.977], [8.144, 6.311, 10.507], [9.465, 2.589, 8.43], [0.504, 2.255, 7.966], [8.794, 7.424, 12.949], [2.15, 8.256, 9.69], [0.215, 10.23, 7.923], [4.638, 9.351, 10.559], [9.564, 5.928, 6.242], [7.046, 0.41, 10.652], [0.152, 10.073, 6.288], [10.201, 5.413, 12.108], [4.828, 5.181, 13.249], [8.408, 1.641, 5.993], [4.251, 2.934, 7.437], [5.741, 6.997, 7.664], [3.892, 3.401, 18.458], [5.97, 5.375, 7.585], [7.142, 5.053, 6.521], [7.02, 4.449, 11.809], [5.689, 0.572, 6.255], [8.088, 7.968, 7.118], [10.138, 7.206, 8.553], [1.589, 1.842, 11.371], [2.353, 5.264, 12.592], [6.733, 5.456, 10.525], [8.391, 1.663, 7.628], [4.3, 2.85, 10.53], [6.766, 9.087, 9.104], [2.854, 0.858, 6.3], [1.548, 0.157, 5.628], [4.211, 0.313, 5.585], [1.187, 0.894, 10.121], [0.813, 7.294, 9.713], [6.384, 3.018, 14.012], [3.972, 4.384, 10.895], [7.146, 8.935, 14.456], [1.091, 3.368, 11.111], [4.683, 4.481, 7.138], [9.285, 6.683, 11.589], [4.082, 5.724, 11.833], [3.4, 7.248, 11.781], [8.74, 2.429, 9.935], [3.076, 2.492, 6.376], [9.585, 1.084, 13.147], [1.319, 5.786, 10.105], [6.43, 4.784, 9.02], [10.403, 7.748, 11.018], [9.149, 4.119, 8.033], [6.343, 4.464, 13.312], [2.651, 0.53, 7.911], [5.478, 6.332, 11.006], [9.586, 7.378, 7.019], [9.504, 0.503, 5.594], [8.792, 3.213, 5.594], [6.974, 1.133, 5.404], [5.89, 2.492, 10.806], [6.045, 9.573, 6.749], [7.506, 1.918, 10.923], [5.433, 1.809, 7.291], [8.686, 4.574, 6.539], [3.561, 2.616, 14.141], [7.969, 8.863, 13.095], [1.182, 4.923, 11.499], [1.196, 0.878, 8.545], [6.928, 8.755, 11.843], [10.424, 8.464, 6.122], [8.432, 2.563, 20.879], [2.088, 10.498, 17.652], [1.355, 9.807, 15.254], [8.656, 6.266, 18.242], [10.116, 1.393, 22.781], [3.148, 3.376, 20.432], [2.516, 5.603, 17.307], [1.318, 7.914, 20.678], [3.536, 1.483, 17.677], [10.0, 3.976, 20.443], [9.896, 8.741, 20.287], [6.472, 6.881, 20.562], [6.616, 5.172, 24.169], [1.272, 3.024, 21.003], [4.867, 9.124, 24.534], [0.382, 10.489, 20.044], [4.867, 7.756, 23.063], [5.07, 2.538, 16.309], [3.111, 3.921, 22.583], [6.615, 6.639, 22.775], [10.119, 3.921, 22.586], [10.115, 5.17, 24.172], [3.113, 1.392, 22.778], [9.385, 1.124, 19.255], [4.863, 3.874, 24.534], [1.368, 9.12, 24.535], [0.356, 6.925, 15.06], [10.114, 6.64, 22.779], [4.878, 7.961, 20.895], [1.368, 3.874, 24.546], [1.365, 1.063, 24.596], [8.365, 1.067, 24.595], [4.888, 5.48, 16.237], [8.362, 6.318, 24.593], [6.622, 3.919, 22.586], [4.866, 1.065, 24.588], [2.866, 5.35, 19.845], [4.866, 2.506, 23.062], [6.623, 9.169, 22.58], [3.152, 9.016, 16.502], [1.365, 7.755, 23.06], [1.364, 6.317, 24.593], [8.366, 7.757, 23.061], [0.661, 0.967, 16.179], [5.006, 2.686, 20.948], [8.275, 9.888, 19.518], [6.43, 4.258, 18.095], [10.162, 2.876, 18.871], [10.116, 10.417, 24.166], [1.617, 6.541, 18.892], [3.053, 7.796, 14.904], [7.261, 1.896, 18.619], [3.117, 6.641, 22.779], [6.618, 10.42, 24.165], [10.118, 9.17, 22.579], [9.64, 0.633, 17.37], [6.694, 3.498, 20.081], [8.09, 5.074, 19.997], [1.365, 2.508, 23.07], [8.368, 2.51, 23.068], [3.115, 10.417, 24.165], [8.371, 3.875, 24.544], [9.266, 4.904, 16.89], [2.953, 1.422, 19.693], [3.114, 5.169, 24.17], [6.619, 1.391, 22.775], [10.0, 7.765, 18.502], [4.867, 6.317, 24.596], [8.369, 9.124, 24.536], [4.461, 5.244, 18.198], [3.115, 9.169, 22.578], [7.742, 7.074, 16.408], [0.612, 1.268, 12.533], [2.904, 9.709, 20.06], [3.956, 0.27, 15.929], [5.443, 5.223, 20.1], [2.828, 8.122, 18.357], [9.196, 9.966, 13.005], [2.08, 2.392, 16.528], [10.473, 5.521, 19.33], [6.07, 7.088, 15.238], [0.755, 4.128, 14.832], [7.2, 5.418, 14.281], [4.765, 10.378, 18.553], [6.929, 7.395, 18.736], [1.371, 8.321, 13.626], [5.157, 8.406, 16.704], [9.624, 5.336, 14.928], [6.763, 9.661, 17.782], [8.378, 7.604, 21.012], [2.853, 4.412, 15.206], [5.098, 1.34, 14.512], [7.146, 2.794, 16.726], [6.829, 0.756, 16.106], [3.239, 1.896, 11.38], [9.818, 1.446, 14.696]]}, "structure_after_r2SCAN": {"cell_angstrom": [10.5, 10.5, 30.0], "elements": "O Si Si Si O O O Si O O O O O O O Si O O Si Si O O Si O O Si O O Si O Si O Si O Si O O O Si O O O O O Si Si O O O Si O O O O Si O O Si O O O O O Si O Si O Si Si Si O O O O O Hf O Hf O O Hf Hf Hf Hf Hf O O O Hf O O O O Hf O Hf O O O O O O O O O O O O O Hf O Hf Hf O Hf Hf O O O O Hf Hf O O O Hf O O Hf O Hf Hf Hf O O O Hf O O O O Hf O O O Th O O O O O O Po O O O O Th O Po Th O Th Po Po O O O", "tags": "111010100110101011000100100011101000011111101111011010101000010100111010111121111111212121222221221212221222122122211111211122211122221122122121111111111111111111111111", "positions_angstrom": [[2.349, 9.696, 11.928], [6.161, 9.628, 10.469], [3.12, 8.782, 10.864], [6.634, 8.382, 7.662], [8.202, 1.931, 12.294], [3.826, 2.789, 8.977], [8.025, 6.483, 10.395], [9.465, 2.589, 8.43], [0.504, 2.255, 7.966], [8.616, 7.547, 12.829], [2.07, 8.37, 9.612], [0.215, 10.23, 7.923], [4.536, 9.468, 10.419], [9.564, 5.928, 6.242], [6.864, 0.564, 10.465], [0.152, 10.073, 6.288], [10.029, 5.494, 11.976], [4.68, 5.444, 13.158], [8.408, 1.641, 5.993], [4.251, 2.934, 7.437], [5.741, 6.997, 7.664], [3.441, 3.814, 18.292], [5.97, 5.375, 7.585], [7.142, 5.053, 6.521], [6.946, 4.73, 11.86], [5.689, 0.572, 6.255], [8.088, 7.968, 7.118], [10.138, 7.206, 8.553], [1.532, 1.924, 11.371], [2.192, 5.417, 12.553], [6.644, 5.584, 10.48], [8.391, 1.663, 7.628], [4.237, 2.952, 10.534], [6.766, 9.087, 9.104], [2.854, 0.858, 6.3], [1.548, 0.157, 5.628], [4.211, 0.313, 5.585], [1.164, 0.96, 10.117], [0.785, 7.366, 9.696], [6.093, 3.189, 13.872], [3.829, 4.475, 10.861], [7.029, 9.157, 14.37], [1.011, 3.445, 11.105], [4.683, 4.481, 7.138], [9.17, 6.802, 11.49], [3.947, 5.866, 11.725], [3.29, 7.377, 11.671], [8.698, 2.477, 9.915], [3.076, 2.492, 6.376], [9.449, 1.205, 13.076], [1.285, 5.866, 10.088], [6.43, 4.784, 9.02], [10.344, 7.846, 10.979], [9.149, 4.119, 8.033], [6.148, 4.686, 13.302], [2.651, 0.53, 7.911], [5.328, 6.43, 10.829], [9.586, 7.378, 7.019], [9.504, 0.503, 5.594], [8.792, 3.213, 5.594], [6.974, 1.133, 5.404], [5.843, 2.695, 10.843], [6.045, 9.573, 6.749], [7.408, 2.012, 10.85], [5.433, 1.809, 7.291], [8.686, 4.574, 6.539], [3.168, 2.903, 13.972], [7.834, 9.017, 13.022], [1.05, 5.013, 11.472], [1.196, 0.878, 8.545], [6.773, 8.953, 11.797], [10.424, 8.464, 6.122], [7.952, 3.007, 20.712], [1.726, 10.804, 17.588], [1.002, 10.066, 15.242], [8.251, 6.714, 18.121], [9.642, 1.851, 22.604], [2.667, 3.77, 20.256], [2.027, 5.924, 17.134], [0.91, 8.382, 20.469], [3.151, 1.867, 17.565], [9.529, 4.423, 20.283], [9.473, 9.199, 20.139], [6.028, 7.329, 20.399], [6.142, 5.63, 23.992], [0.79, 3.441, 20.815], [4.393, 9.582, 24.357], [-0.103, 10.958, 19.909], [4.393, 8.214, 22.886], [4.628, 2.958, 16.144], [2.638, 4.379, 22.407], [6.142, 7.098, 22.598], [9.645, 4.379, 22.41], [9.641, 5.628, 23.995], [2.64, 1.85, 22.601], [8.916, 1.577, 19.167], [4.389, 4.333, 24.357], [0.894, 9.578, 24.358], [0.192, 7.176, 14.881], [9.641, 7.098, 22.602], [4.42, 8.426, 20.71], [0.894, 4.332, 24.369], [0.891, 1.521, 24.419], [7.892, 1.525, 24.418], [4.44, 5.976, 16.116], [7.888, 6.776, 24.416], [6.149, 4.377, 22.409], [4.393, 1.523, 24.411], [2.399, 5.753, 19.674], [4.392, 2.964, 22.886], [6.149, 9.627, 22.403], [2.846, 9.368, 16.366], [0.891, 8.213, 22.884], [0.891, 6.775, 24.416], [7.892, 8.215, 22.884], [0.281, 1.199, 16.195], [4.544, 3.146, 20.774], [7.818, 10.345, 19.431], [5.953, 4.664, 17.916], [9.641, 3.343, 18.687], [9.642, 10.875, 23.99], [1.181, 6.936, 18.696], [2.831, 8.226, 14.719], [6.772, 2.306, 18.454], [2.644, 7.099, 22.602], [6.144, 10.879, 23.988], [9.644, 9.628, 22.402], [9.147, 0.988, 17.285], [6.222, 3.938, 19.905], [7.612, 5.513, 19.824], [0.891, 2.966, 22.893], [7.894, 2.968, 22.891], [2.641, 10.875, 23.988], [7.897, 4.333, 24.368], [9.06, 5.418, 16.805], [2.55, 1.804, 19.545], [2.641, 5.628, 23.993], [6.146, 1.85, 22.599], [9.558, 8.241, 18.322], [4.394, 6.775, 24.419], [7.895, 9.582, 24.36], [4.003, 5.671, 18.065], [2.641, 9.627, 22.402], [7.359, 7.409, 16.325], [0.502, 1.339, 12.5], [2.605, 10.043, 19.913], [3.521, 0.665, 15.788], [4.98, 5.687, 19.93], [2.565, 8.396, 18.191], [9.126, 10.059, 12.912], [1.654, 2.69, 16.424], [10.023, 6.032, 19.297], [5.736, 7.41, 15.135], [0.354, 4.363, 14.666], [6.88, 5.548, 14.44], [4.381, 10.743, 18.35], [6.483, 7.87, 18.585], [1.084, 8.701, 13.518], [4.882, 8.844, 16.426], [9.355, 5.687, 14.845], [6.444, 10.081, 17.619], [7.932, 8.047, 20.83], [2.448, 4.661, 15.11], [4.679, 1.65, 14.374], [6.675, 3.185, 16.571], [6.381, 1.175, 15.929], [3.189, 1.981, 11.38], [9.574, 1.619, 14.606]]}, "run_times": ["melt and quench of 2 cells with the learned potential PET-MAD, 64 runs (168 atoms): 4,283 to 6,099 s each on 4 vCPUs (AMD EPYC).", "r²SCAN relaxation, 128 runs (168 atoms): 510 to 3,477 s each on 16 vCPUs (AMD EPYC, Intel Xeon).", "HSE06 single point, 4 runs (168 atoms): 760 to 1,526 s each on 16 vCPUs (AMD EPYC, Intel Xeon)."]}